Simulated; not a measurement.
{"formula": "NbVO4", "space_group": "C222_1", "property": "band gap and magnetic moments under pressure", "method": {"name": "r²SCAN+U (U = 1 eV on V), from cells of slightly less and more volume with the shape and atoms relaxed, at 0 K", "program": "dft", "known_error": "In our tests of r²SCAN on nine mostly stiff crystals without moments, the gap's dE/d ln V was on average 1.0 eV from the measured one and its dE/dP 7 meV per GPa, though a soft crystal's error per GPa can be many times that, and those tests say nothing of a magnet's slopes."}, "notes": ["The remaining notes are on the crystal's structure and ground state.", "In our tests on oxides, the gap in r²SCAN with a U missed measured ones by 0.5 eV on average, and was about as often too wide as too narrow.", "r²SCAN+U can choose the wrong magnetic order, or give one to a crystal that really has none."], "caution": "Some of these results are doubtful; see the notes after them.", "values": {"gap_slope_with_pressure_meV_per_GPa": null, "gap_slope_with_log_volume_eV": null, "least_direct_gap_slope_with_log_volume_eV": null, "log_moment_slope_with_log_volume": 0.21, "hydrostatic_bulk_modulus_GPa": 162}, "structure": {"cell": {"a": 5.502, "b": 5.526, "c": 9.658}, "sites": [["Nb", "4b", 0, 0.2287, 0.25], ["V", "4a", 0.7386, 0, 0], ["O", "8c", 0.0021, 0.2448, 0.0441], ["O", "8c", 0.2456, 0.5036, 0.7847]], "relaxed_in": "r²SCAN+U (U = 1 eV on V)", "starting_structure": "a calculated one from the Materials Project"}, "ground_state": {"method": "r²SCAN+U", "program": "dft", "energy_above_hull_meV_per_atom": 62, "band_gap_eV": 0.12, "magnetic_order": "ferromagnetic"}, "notes_on_the_results": {"notes": ["With 1% less and more volume (steps of 0.01 in ln V), and the shape and atoms relaxed, in the same magnetic order, the pressure changes by +1.65 and −1.59 GPa, which is a bulk modulus of 162 GPa. Each 1% of volume changes a by 0.17%, b by 0.21% and c by 0.62%.", "The r²SCAN+U gap changes by −21 meV when squeezed and by +28 meV when stretched. Those make no single slope. The squeezed side alone gives a dE/d ln V of 2.11 eV and the stretched side 2.79, and neither counts as a result.", "The least direct gap changes by −21 meV when squeezed and by +28 meV when stretched. Those make no single slope. The squeezed side alone gives a dE/d ln V of 2.11 eV and the stretched side 2.79, and neither counts as a result.", "The integral of the spin density's size, which is 0.36 μB per atom, changes by −0.22% when squeezed and by +0.21% when stretched, so d ln m/d ln V is 0.21. The net moment doesn't change.", "In this method a strain lowers the structure's energy, so it is mechanically unstable, and these results are for it with its symmetry kept.", "The remaining notes are on the crystal's structure and ground state.", "The crystal lies 62 meV per atom above another structure of this formula, one from OQMD in space group C2/m."]}, "run_times": {"this_property": ["r²SCAN+U relaxation in a fixed cell, 8 runs (12 atoms, 256 k-points, spin-polarised): from 18 s (1 step) to 52 s (6 steps) on 16 vCPUs (AMD EPYC), summing to 4.7 min.", "r²SCAN+U single point with band energies, 3 runs (12 atoms, 256 k-points, spin-polarised): from 19 s (bands at 271 k-points) to 25 s (bands at 163 k-points) on 16 vCPUs (AMD EPYC), summing to 68 s.", "Together these used 93 vCPU-minutes."]}}